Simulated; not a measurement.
{"material": "amorphous La₈₁Ti₁₉ oxide", "family": "amorphous high-κ oxides", "design": {"base": "La", "second": "Ti", "second_percent": 19, "third": null, "third_percent": 0, "fourth": null, "fourth_percent": 0, "nitrogen": 0}, "nominal_atomic_percent": {"La": 31.21, "O": 61.46, "Ti": 7.32}, "method": "One cell of this glass, which learned potentials quenched from the melt and DFT then relaxed. One cell's values scatter about the glass's. Springs kept the hot anions from pairing. So fast a quench leaves more disorder than a real glass has, and the composition may really crystallise or unmix. VASP then calculated the cells in r²SCAN+rVV10 at one k-point, without spin. A cell counts as relaxed if no force is over 0.15 eV/Å. A learned potential proposes how the ions follow a strain or a field, and directions in which it slides are pinned. That can leave one cell's modulus a fifth too high. The moduli are Voigt's averages, an upper bound. Neighbours are counted within 1.32 times the cation's usual distance to its three nearest anions, and their means are over the cations. The mean bond length averages each kind of bond's median. The formation energy is from the elements' crystals and molecules, whose runs had their own cutoff and k-meshes, with no correction. The electrons' responses are plain r²SCAN's. The spectrum is of independent electrons on a finer mesh, with the empty bands raised by HSE06's shift. Tauc's line is fitted where α is 30,000 to 200,000 per cm, and no gap is given where it ends well below the cells' lowest transitions. The index is at 633 nm, from ε∞ in a finite field, with that spectrum's dispersion.", "check_against_measurements": {"summary": "Against measurements on dense films and bulk glasses of oxides and oxynitrides, this method's mean error, and its root-mean-square error in a change, were: density 1% low and 5% (45 cases); Young's modulus 18% low and 21% (29 cases); index 1% high and 3% (34 cases); dielectric constant κ 3% low and 37% (76 cases); Tauc gap 13% low and 23% (31 cases, and 1 with no value). Over amorphous materials of all sorts, they were 1% high and 2% for 50 bond lengths, and 1% high and 13% for 53 coordination numbers. No formation energy or thermal conductivity was compared.", "properties": {"density": {"bar": "met", "least_change_taken_as_resolved": "12%"}, "Young's modulus": {"bar": "missed, with an error in a change of 21% (23% among films), against a bar of 11% and 64% for predicting no change", "least_change_taken_as_resolved": "26%"}, "refractive index": {"bar": "missed, with an error in a change of 4.1% among films, against a bar of 3.5% and 19% for predicting no change", "least_change_taken_as_resolved": "7%"}, "dielectric constant κ": {"bar": "missed, with an error in a change of 37% (45% among films), against a bar of 15% and 90% for predicting no change", "least_change_taken_as_resolved": "57%"}, "Tauc gap": {"bar": "missed, with an error in a change of 23%, against a bar of 9% and 39% for predicting no change", "least_change_taken_as_resolved": "26%"}, "mean bond length": {"bar": "missed, with an error in a change of 2.7% among films, against a bar of 2% and 22% for predicting no change", "least_change_taken_as_resolved": "4%"}, "mean coordination number": {"bar": "missed, with an error in a change of 13% (15% among films), against a bar of 10% and 69% for predicting no change", "least_change_taken_as_resolved": "17%"}}}, "known_limit": "In the comparison with measurements, five of nine films with much La or Zr had a calculated κ of 1.6 to 1.8 times the measured one, though two of LaLuO₃ had a third too little. So a rise in κ that comes from adding either may not be real.", "atoms_in_the_cell": {"La": 32, "O": 62, "Ti": 7}, "density_g_per_cm3": 6.021, "youngs_modulus_gpa": 79.816, "mean_coordination": 6.641, "mean_bond_length_angstrom": 2.397, "formation_energy_ev_per_atom": -3.639, "static_dielectric_constant": 29.144, "refractive_index": 2.125, "tauc_gap_ev": 4.601, "bulk_modulus_gpa": 85.443, "shear_modulus_gpa": 29.687, "electronic_dielectric_constant": 4.355, "hse06_gap_between_levels_at_gamma_ev": 4.478, "failures": [], "structure_from_the_learned_potential": {"cubic_cell_side_angstrom": 11.767, "positions_angstrom": {"La": [[8.409, 7.447, 6.353], [1.234, 8.04, 9.226], [3.593, 5.594, 0.048], [10.718, 11.114, 0.45], [4.718, 8.822, 9.818], [0.39, 3.886, 10.428], [10.508, 6.959, 0.249], [6.643, 2.231, 5.495], [1.72, 1.547, 1.298], [5.842, 7.413, 2.748], [1.251, 0.161, 9.433], [4.443, 11.271, 3.393], [4.509, 6.829, 6.937], [6.421, 10.497, 7.065], [1.601, 1.714, 5.418], [2.515, 10.413, 6.487], [8.064, 11.352, 3.073], [2.506, 9.282, 0.855], [9.697, 9.379, 9.068], [4.207, 2.283, 8.92], [0.112, 6.881, 5.681], [0.742, 4.816, 2.51], [5.963, 2.987, 1.085], [4.069, 4.187, 4.025], [0.118, 10.331, 3.875], [8.409, 4.849, 3.542], [9.499, 3.096, 0.602], [7.231, 0.309, 10.274], [7.267, 9.147, 0.354], [9.815, 0.159, 6.48], [8.45, 2.997, 8.723], [6.911, 5.733, 10.489]], "O": [[9.407, 4.574, 10.367], [7.31, 9.699, 9.767], [3.694, 4.203, 6.581], [5.307, 6.624, 9.075], [6.335, 2.103, 7.92], [9.997, 5.315, 5.536], [11.144, 4.746, 0.618], [10.452, 7.328, 7.788], [4.286, 6.706, 4.392], [7.776, 4.436, 1.338], [10.267, 8.446, 4.85], [0.313, 9.99, 8.42], [11.642, 6.161, 9.962], [1.915, 6.415, 7.401], [0.752, 4.025, 6.294], [8.222, 5.564, 8.163], [10.6, 4.074, 8.108], [4.614, 10.89, 5.723], [9.172, 0.529, 8.771], [11.184, 9.095, 11.072], [10.435, 3.762, 3.114], [8.72, 9.75, 7.027], [0.776, 10.703, 1.67], [5.779, 7.197, 0.201], [8.511, 7.515, 1.467], [1.947, 3.912, 0.495], [2.294, 11.602, 4.185], [11.759, 1.46, 11.062], [3.377, 8.725, 7.874], [5.121, 1.923, 3.61], [7.767, 2.461, 10.996], [0.33, 11.483, 5.989], [8.409, 2.063, 3.161], [2.967, 1.338, 10.743], [4.903, 9.947, 0.044], [2.557, 0.993, 7.619], [3.786, 8.846, 2.875], [10.048, 0.081, 4.108], [7.503, 0.046, 5.403], [1.782, 5.895, 4.357], [2.287, 3.929, 9.017], [2.123, 6.978, 1.948], [1.995, 2.898, 3.333], [5.202, 4.093, 10.92], [9.842, 9.693, 2.418], [11.081, 2.205, 5.242], [3.308, 11.656, 1.294], [9.013, 7.252, 10.158], [6.446, 4.393, 4.656], [8.905, 2.746, 6.385], [6.539, 9.688, 2.631], [4.715, 4.956, 2.005], [7.967, 7.194, 4.034], [10.779, 6.793, 2.779], [2.56, 10.397, 10.493], [8.381, 11.309, 0.526], [5.583, 0.905, 0.147], [4.99, 11.581, 9.482], [6.259, 8.268, 6.596], [11.038, 1.418, 1.978], [1.662, 8.575, 4.805], [2.839, 7.622, 10.846]], "Ti": [[9.484, 7.999, 3.14], [10.524, 3.761, 6.293], [4.163, 11.68, 11.294], [2.104, 4.62, 7.349], [10.233, 1.944, 3.527], [9.846, 5.936, 9.014], [2.699, 7.449, 3.677]]}}, "structure_relaxed_by_dft": {"cubic_cell_side_angstrom": 11.676, "positions_angstrom": {"La": [[8.225, 7.258, 6.643], [1.136, 8.103, 9.152], [3.473, 5.468, 11.33], [10.604, 11.108, 0.531], [4.871, 8.631, 9.726], [0.307, 3.82, 10.292], [10.662, 7.15, 0.72], [6.651, 2.205, 5.302], [1.849, 1.54, 1.202], [5.817, 7.103, 2.634], [1.072, 0.386, 9.21], [4.484, 10.882, 3.21], [4.294, 6.832, 6.947], [6.484, 10.578, 7.114], [1.595, 1.611, 5.279], [2.74, 10.431, 6.544], [7.871, 11.394, 3.025], [2.326, 9.319, 0.718], [9.584, 9.462, 9.139], [4.302, 2.372, 8.948], [0.042, 6.786, 5.532], [0.574, 4.48, 2.58], [5.748, 2.903, 1.243], [3.889, 4.458, 4.023], [0.343, 10.098, 3.72], [8.485, 4.885, 3.248], [9.332, 2.918, 0.459], [7.06, 0.237, 10.26], [7.434, 8.931, 0.45], [9.955, 11.39, 6.321], [8.538, 2.821, 8.465], [6.852, 5.471, 10.528]], "O": [[9.643, 4.317, 10.117], [7.32, 9.553, 9.793], [3.671, 4.32, 6.53], [4.926, 6.295, 9.186], [6.283, 2.071, 7.666], [9.973, 5.455, 5.995], [10.546, 4.789, 1.064], [10.363, 7.373, 8.078], [4.275, 6.779, 4.445], [7.489, 4.321, 1.099], [10.221, 8.656, 4.888], [0.075, 10.126, 8.387], [11.576, 6.178, 10.198], [1.725, 6.3, 7.322], [0.842, 4.034, 5.899], [8.163, 5.629, 8.446], [10.832, 3.25, 7.84], [4.778, 10.747, 5.585], [8.968, 0.297, 8.565], [11.288, 9.152, 11.123], [10.479, 3.801, 3.962], [8.619, 9.516, 7.054], [0.82, 11.011, 1.598], [5.854, 7.223, 0.085], [8.346, 7.079, 1.797], [1.701, 4.0, 0.47], [2.415, 11.475, 4.018], [11.416, 1.462, 10.987], [3.17, 8.624, 7.943], [5.872, 1.126, 3.104], [7.706, 2.446, 10.635], [0.543, 11.163, 5.835], [8.571, 2.201, 2.864], [2.722, 1.386, 10.528], [5.141, 10.106, 11.521], [2.511, 1.154, 7.43], [3.812, 8.543, 2.504], [10.15, 0.011, 3.627], [7.745, 0.111, 5.392], [1.839, 5.922, 3.971], [2.24, 3.937, 8.961], [1.2, 8.018, 2.38], [2.331, 2.837, 3.255], [5.081, 3.944, 10.805], [9.801, 9.252, 2.118], [10.934, 1.814, 5.378], [3.411, 11.54, 1.102], [8.997, 7.22, 10.579], [6.273, 4.155, 3.977], [8.668, 3.068, 6.055], [6.606, 9.46, 2.631], [4.405, 5.095, 1.836], [7.828, 7.07, 4.32], [10.504, 6.589, 3.274], [2.501, 10.43, 10.254], [8.261, 11.369, 0.586], [5.231, 1.278, 11.244], [4.913, 11.364, 9.086], [6.083, 8.241, 7.203], [11.3, 2.055, 2.105], [1.947, 8.565, 5.009], [2.709, 7.619, 10.837]], "Ti": [[9.285, 7.938, 3.408], [10.475, 3.655, 6.074], [4.021, 11.54, 10.941], [2.011, 4.523, 7.236], [10.245, 1.913, 3.559], [9.792, 6.109, 9.366], [2.608, 7.601, 3.628]]}}, "run_times": ["melt and quench on the learned potential PET-MAD-S 1.6 (with VASP's single points, to correct its pressure), 6 runs (101 to 104 atoms): 5,609 to 8,663 s each on 4 vCPUs (AMD EPYC, Intel Xeon).", "r²SCAN+rVV10 relaxation in VASP, 6 runs (101 to 104 atoms): 966 to 4,099 s each on 16 vCPUs (AMD EPYC, Intel Xeon).", "r²SCAN response to a field in VASP, 4 runs (101 to 104 atoms): 4,170 to 6,580 s each on 16 vCPUs (AMD EPYC).", "r²SCAN+rVV10 force constants in VASP, 4 runs (101 to 104 atoms): 2,135 to 3,058 s each on 16 vCPUs (AMD EPYC).", "r²SCAN+rVV10 elastic constants in VASP, 6 runs (101 to 104 atoms): 2,058 to 6,061 s each on 16 vCPUs (AMD EPYC, Intel Xeon).", "HSE06 levels in VASP, 4 runs (101 to 104 atoms): 477 to 770 s each on 16 vCPUs (AMD EPYC, Intel Xeon).", "r²SCAN optical spectrum in VASP, 4 runs (101 to 104 atoms): 1,287 to 2,253 s each on 16 vCPUs (AMD EPYC, Intel Xeon).", "r²SCAN response to a field in VASP (again, by damped steps, as the Born charges had missed their sum rule) (104 atoms): 5,943 s on 16 vCPUs (AMD EPYC)."]}